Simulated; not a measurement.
{"formula": "Sr4Mg3Ga", "space_group": "P4/mmm", "property": "relaxed structure and formation energy", "method": {"name": "r²SCAN", "program": "dft", "known_error": "On alloys and other crystals with few anions or none in our tests, it missed measured formation enthalpies by 0.05 eV per atom and volumes by 1.5% on average. Its competing phases and elements may have used any of our builds. Put on one zero, their energies agreed within 0.13 meV per atom in nine of ten, but about one magnetic run in fifty ended in another state."}, "notes": ["A learned potential took the relaxation's first steps, and DFT finished it. No distortion of lower symmetry was looked for, except any that an order of spins or orbitals brings, so the crystal may be unstable against one.", "The hull is built from a list of measured and predicted phases of these elements, in the same method. Most of those were relaxed by a learned potential and then loosely by DFT, which in a few left the potential's cell as it was.", "The states at the Fermi level are averaged over about 0.1 eV.", "A label such as Sr1 counts that element's sites, in the structure's order.", "The formation energy is relative to fcc Sr (ferromagnetic in r²SCAN, unlike the real metal; the moments lower that metal by about 8 meV per Sr atom), hcp Mg and α-Ga.", "Our list of phases has no other structure of this formula, so none was compared."], "structure": {"cell": {"a": 4.046, "c": 16.946}, "sites": [["Sr", "2g", 0, 0, 0.1304], ["Sr", "2g", 0, 0, 0.3917], ["Mg", "1c", 0.5, 0.5, 0], ["Mg", "2h", 0.5, 0.5, 0.2595], ["Ga", "1d", 0.5, 0.5, 0.5]], "relaxed_in": "r²SCAN", "before_relaxation": {"source": "a calculated one from the Alexandria database", "space_group": "P4/mmm", "cell": {"a": 4.036, "c": 17.019}, "sites": [["Sr", "2g", 0, 0, 0.1299], ["Sr", "2g", 0, 0, 0.3912], ["Mg", "1c", 0.5, 0.5, 0], ["Mg", "2h", 0.5, 0.5, 0.2594], ["Ga", "1d", 0.5, 0.5, 0.5]]}}, "values": {"formation_energy_eV_per_atom": -0.135, "energy_above_hull_meV_per_atom": 56, "cohesive_energy_eV_per_atom": 2.03, "band_gap_eV": 0.0, "states_at_fermi_level_per_eV_per_atom": 0.75, "unenhanced_sommerfeld_coefficient_mJ_per_K2_per_mol_of_atoms": 1.77, "density_g_per_cm3": 2.95, "volume_Å3_per_atom": 34.69, "magnetic_order": "none", "dimensions_of_bonding": 3, "is_polar": false, "nearest_neighbours_Å": {"Sr–Ga": 3.4, "Sr–Mg": 3.6}, "neighbours": {"Sr1": "8 Mg (4 at 3.60 and 4 at 3.62 Å) and 4 Sr at 4.05 Å", "Sr2": "4 Ga at 3.40 Å, 4 Mg at 3.63 Å and 5 Sr (1 at 3.67 and 4 at 4.05 Å)", "Mg1": "8 Sr at 3.62 Å", "Mg2": "8 Sr (4 at 3.60 and 4 at 3.63 Å)", "Ga": "8 Sr at 3.40 Å [cube]"}, "lowest_mixture_of_other_formulas": [{"formula": "SrMg2", "space_group": "P6_3/mmc", "share_of_atoms": 0.562, "formation_energy_eV_per_atom": -0.111, "structure_is_from": "the Materials Project"}, {"formula": "Sr8Ga7", "space_group": "P2_13", "share_of_atoms": 0.268, "formation_energy_eV_per_atom": -0.481, "structure_is_from": "the Materials Project"}, {"formula": "Sr", "share_of_atoms": 0.17}], "energy_above_that_mixture_meV_per_atom": 56}, "notes_on_the_results": {"notes": ["The relaxed crystal is itself among the listed phases, one from Alexandria.", "No lower state came from starting with parallel or opposed spins."]}, "run_times": {"relaxation_and_ground_state": ["The learned potential PET-MAD, first guess at the structure, which DFT may not use (8 atoms): 12 s on 4 vCPUs (Intel Xeon).", "r²SCAN single point, 9 runs: from 6 s (8 atoms, 144 k-points, light settings) to 24 s (16 atoms, 72 k-points, spin-polarised, light settings) on 4 vCPUs (AMD EPYC), summing to 2.6 min.", "r²SCAN single point (16 atoms, 72 k-points, spin-polarised, light settings): 14 s on 16 vCPUs (AMD EPYC).", "r²SCAN relaxation, 2 runs (8 atoms, 4 steps): 7 s (243 k-points) and 10 s (288 k-points) on 16 vCPUs (AMD EPYC).", "r²SCAN single point with band energies (8 atoms, 196 k-points, bands at 103 k-points): 7 s on 16 vCPUs (AMD EPYC).", "Together these used 21 vCPU-minutes."]}}